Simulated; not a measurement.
{"formula": "Rb5Te2I2", "space_group": "Cmce", "property": "magnetic ground state among collinear orders", "method": {"name": "r²SCAN+rVV10", "program": "dft", "known_error": "On insulators without a U in our tests, it told rightly whether a magnet has a net moment or is an antiferromagnet in 124 of 135, missed measured ordered moments by 0.4 μB on average, and gave an order to 9 of 22 that really have none. Its competing phases and elements may have used any of our builds. Put on one zero, their energies agreed within 0.13 meV per atom in nine of ten, but about one magnetic run in fifty ended in another state."}, "notes": ["The moments are spins alone, and a site's is that within a sphere whose radius is about 0.4 of its atom's shortest bond.", "The values with spin–orbit coupling rest on a further run, with no atom moved and the spins started along c. All the others leave it out.", "Where the moments lie on non-metals, the gap in r²SCAN+rVV10 can be far narrower than a hybrid functional's."], "caution": "Some of these results are doubtful; see the notes after them.", "structure": {"cell": {"a": 18.146, "b": 9.437, "c": 9.458}, "sites": [["Rb", "4a", 0, 0, 0], ["Rb", "16g", 0.1327, 0.1652, 0.3363], ["Te", "8f", 0, 0.1291, 0.6294], ["I", "8d", 0.2041, 0, 0]], "relaxed_in": "r²SCAN+rVV10", "starting_structure": "a calculated one from the Alexandria database"}, "values": {"magnetic_order": "ferromagnetic", "kind_of_order_is_decided_in_this_method": false, "net_moment_μB_per_formula_unit": 1.0, "magnetisation_T": 0.029, "site_moments_μB": {"Te": 0.34}, "with_spin_orbit": {"sizes_of_spin_moments_μB": {"Te": 0.33}, "net_spin_moment_μB_per_formula_unit": 0.97}, "without_it_on_the_same_k_points": {"sizes_of_spin_moments_μB": {"Te": 0.34}, "net_spin_moment_μB_per_formula_unit": 1.0}, "list_of_orders": [{"order": "spins opposed in none of the Te–Te pairs at 5.25 Å and all at 9.36 Å", "energy_meV_per_magnetic_atom": 0.0}, {"order": "parallel spins", "energy_meV_per_magnetic_atom": 0}, {"order": "spins opposed in half of the Te–Te pairs at 5.25 Å and half at 9.36 Å", "energy_meV_per_magnetic_atom": 0.7}, {"order": "spins opposed in all of the Te–Te pairs at 5.25 Å and all at 9.36 Å", "energy_meV_per_magnetic_atom": 2.3}]}, "ground_state": {"method": "r²SCAN+rVV10", "program": "dft", "energy_above_hull_meV_per_atom": 31}, "notes_on_the_results": {"notes": ["By their coarse meshes of k-points, the list's energies can be several meV off.", "The magnetic order is undecided, since the lowest states are too close to rank with confidence. One of them has opposed spins and no net moment, and the values are for another.", "This is the lowest state found from 12 collinear starts. The list's distances and energies, per Te, are from rougher runs with fewer k-points, on the structure relaxed from parallel spins. With the full k-points, and relaxed only where that promised a gain, the best other state lies within 0.1 meV per Te of it. In the rougher runs, an opposed order at +0.7 meV per Te has a gap in r²SCAN+rVV10 that is 0.06 eV wider than parallel spins'. The list leaves out further states, from +2.4 up."]}}